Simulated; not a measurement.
{"formula": "Li3Mn2HfSe6", "space_group": "C2/m", "property": "relaxed structure and formation energy", "method": {"name": "r²SCAN", "program": "dft", "known_error": "On magnetic metals in our tests, it missed measured formation enthalpies by 0.08 eV per atom and volumes by 2% on average. Its competing phases and elements may have used any of our builds. Put on one zero, their energies agreed within 0.13 meV per atom in nine of ten, but about one magnetic run in fifty ended in another state."}, "notes": ["A learned potential took the relaxation's first steps, and DFT finished it. No distortion of lower symmetry was looked for, except any that an order of spins or orbitals brings, so the crystal may be unstable against one.", "The values with spin–orbit coupling rest on a further run, with no atom moved and the spins started along c. All the others leave it out.", "The hull is built from a list of measured and predicted phases of these elements, in the same method. Most of those were relaxed by a learned potential and then loosely by DFT, which in a few left the potential's cell as it was.", "In our tests the cohesive energies of 22 transition metals missed by 0.4 eV per atom on average, and a compound carries its elements' errors in proportion.", "The states at the Fermi level are averaged over about 0.1 eV.", "A label such as Li1 counts that element's sites, in the structure's order.", "Our list of phases has no other structure of this formula, so none was compared.", "Without a U, r²SCAN can turn an insulating sulfide or selenide with moments into a metal, as r²SCAN did GaV₄S₈ in our tests, though most such metals had no gap in HSE06 either.", "r²SCAN can give a metal moments that are too large, or that the real one lacks, and can choose the wrong order."], "values": {"formation_energy_eV_per_atom": -1.244, "energy_above_hull_meV_per_atom": 19, "cohesive_energy_eV_per_atom": 3.97, "band_gap_eV": 0.0, "states_at_fermi_level_per_eV_per_atom": 0.34, "unenhanced_sommerfeld_coefficient_mJ_per_K2_per_mol_of_atoms": 0.8, "density_g_per_cm3": 5.44, "volume_Å3_per_atom": 19.92, "magnetic_order": "ferromagnetic", "kind_of_order_is_decided_in_this_method": true, "net_moment_μB_per_formula_unit": 9.0, "formation_energy_with_spin_orbit_eV_per_atom": -1.242, "band_gap_with_spin_orbit_eV": 0.0, "states_at_fermi_level_with_spin_orbit_per_eV_per_atom": 0.33, "dimensions_of_bonding": 3, "is_polar": false, "nearest_neighbours_Å": {"Hf–Se": 2.66, "Mn–Se": 2.66, "Li–Se": 2.75}, "neighbours": {"Li1": "6 Se (2 at 2.75 and 4 at 2.76 Å) [LiSe₆ octahedron, angles 87 to 93°]", "Li2": "6 Se (2 at 2.75 and 4 at 2.76 Å) [LiSe₆ octahedron, angles 87 to 93°]", "Mn": "6 Se (2 at 2.66 and 4 at 2.67 Å) [MnSe₆ octahedron]", "Hf": "6 Se (2 at 2.66 and 4 at 2.67 Å) [HfSe₆ octahedron]", "Se1": "1 Hf at 2.66 Å, 2 Mn at 2.67 Å and 3 Li (1 at 2.75 and 2 at 2.76 Å)", "Se2": "2 Mn at 2.66 and 2.67 Å, 1 Hf at 2.67 Å and 3 Li (1 at 2.75 and 2 at 2.76 Å)"}, "shortest_distances_of_other_pairs_Å": {"Li–Li": 3.79, "Mn–Hf": 3.79, "Mn–Mn": 3.79, "Li–Mn": 3.87, "Li–Hf": 3.87}, "lowest_mixture_of_other_formulas": [{"formula": "Li2HfSe3", "space_group": "C2/m", "share_of_atoms": 0.5, "formation_energy_eV_per_atom": -1.529, "structure_is_from": "Alexandria"}, {"formula": "MnSe", "space_group": "F-43m", "share_of_atoms": 0.25, "formation_energy_eV_per_atom": -0.94, "structure_is_from": "the Materials Project"}, {"formula": "Li2Se", "space_group": "Fm-3m", "share_of_atoms": 0.125, "formation_energy_eV_per_atom": -1.429, "structure_is_from": "the Materials Project"}, {"formula": "MnSe2", "space_group": "P-3m1", "share_of_atoms": 0.125, "formation_energy_eV_per_atom": -0.675, "structure_is_by_analogy": true}], "energy_above_that_mixture_meV_per_atom": 19}, "structure": {"cell": {"a": 6.565, "b": 11.408, "c": 6.744, "beta": 108.81}, "sites": [["Li", "2a", 0, 0, 0], ["Li", "4g", 0, 0.3329, 0], ["Mn", "4h", 0, 0.1666, 0.5], ["Hf", "2d", 0, 0.5, 0.5], ["Se", "4i", 0.2463, 0, 0.7387], ["Se", "8j", 0.2467, 0.3334, 0.738]], "relaxed_in": "r²SCAN", "before_relaxation": {"source": "a calculated one from the Alexandria database", "space_group": "C2/m", "cell": {"a": 6.566, "b": 11.388, "c": 6.77, "beta": 108.82}, "sites": [["Li", "2a", 0, 0, 0], ["Li", "4g", 0, 0.3333, 0], ["Mn", "4h", 0, 0.1668, 0.5], ["Hf", "2d", 0, 0.5, 0.5], ["Se", "4i", 0.2438, 0, 0.7381], ["Se", "8j", 0.2473, 0.3323, 0.7381]]}}, "notes_on_the_results": {"notes": ["Through its 6 Se, each Li shares edges with 6 Li, 4 Mn and 2 Hf, and corners with 4 Mn and 2 Hf. Through its 6 Se, Mn shares edges with 6 Li, 3 Mn and 3 Hf, and corners with 6 Li. Through its 6 Se, Hf shares edges with 6 Li and 6 Mn, and corners with 6 Li.", "The formation energy is relative to bcc Li, antiferromagnetic δ-Mn (lower in r²SCAN than its usual form), hcp Hf and trigonal Se.", "The MnSe in the mixture lies 40 meV per atom below its usual form, which is in space group Fm-3m (COD 1541251).", "The MnSe₂ in the mixture lies 46 meV per atom below a measured form, which is in space group Pa-3 (COD 1010097).", "Its Fermi level lies about 0.4 eV below a gap of about 0.7 eV, with 1 hole between them for every 12 atoms."]}, "run_times": {"relaxation_and_ground_state": ["The learned potential PET-OMat, first guess at the structure, which DFT may not use (12 atoms): 10 s on 4 vCPUs (AMD EPYC).", "r²SCAN single point (12 atoms, 36 k-points, spin-polarised): 17 s on 4 vCPUs (AMD EPYC).", "r²SCAN single point, 20 runs (spin-polarised): from 15 s (12 atoms, 135 k-points, light settings) to 2.8 min (24 atoms, 256 k-points) on 16 vCPUs (Intel Xeon), summing to 17 min.", "r²SCAN relaxation, 2 runs (spin-polarised): 35 s (12 atoms, 180 k-points, 6 steps) and 2.3 min (24 atoms, 90 k-points, 11 steps) on 16 vCPUs (Intel Xeon).", "r²SCAN single point with band energies, 3 runs (12 atoms, 8×8×8 k-mesh, spin-polarised): from 72 s (bands at 23 k-points) to 1.8 min (bands at 40 k-points) on 16 vCPUs (Intel Xeon), summing to 4.3 min.", "r²SCAN single point with density of states (12 atoms, 100 k-points, 800-point k-mesh for the density of states, spin-polarised): 27 s on 16 vCPUs (Intel Xeon).", "r²SCAN+SOC single point with density of states (12 atoms, 100 k-points, 800-point k-mesh for the density of states): 3.0 min on 16 vCPUs (Intel Xeon).", "Together these used 7.4 vCPU-hours."]}}